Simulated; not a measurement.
{"formula": "Hf6IrSe2", "space_group": "P-62m", "property": "relaxed structure and formation energy", "method": {"name": "r²SCAN", "program": "dft", "known_error": "On compounds other than oxides and halides in our tests, it missed measured formation enthalpies by 0.06 eV per atom and volumes by 1.6% on average. Its competing phases and elements may have used any of our builds. Put on one zero, their energies agreed within 0.13 meV per atom in nine of ten, but about one magnetic run in fifty ended in another state."}, "notes": ["A learned potential took the relaxation's first steps, and DFT finished it. No distortion of lower symmetry was looked for, except any that an order of spins or orbitals brings, so the crystal may be unstable against one.", "The values with spin–orbit coupling rest on a further run, with no atom moved. All the others leave it out.", "The hull is built from a list of measured and predicted phases of these elements, in the same method. Most of those were relaxed by a learned potential and then loosely by DFT, which in a few left the potential's cell as it was.", "In our tests the cohesive energies of 22 transition metals missed by 0.4 eV per atom on average, and a compound carries its elements' errors in proportion.", "The states at the Fermi level are averaged over about 0.1 eV.", "A label such as Hf1 counts that element's sites, in the structure's order.", "The formation energy is relative to hcp Hf, fcc Ir and trigonal Se.", "Our list of phases has no other structure of this formula, so none was compared."], "values": {"formation_energy_eV_per_atom": -0.752, "energy_above_hull_meV_per_atom": 140, "cohesive_energy_eV_per_atom": 6.35, "band_gap_eV": 0.0, "states_at_fermi_level_per_eV_per_atom": 0.48, "unenhanced_sommerfeld_coefficient_mJ_per_K2_per_mol_of_atoms": 1.14, "density_g_per_cm3": 13.56, "volume_Å3_per_atom": 19.34, "magnetic_order": "none", "formation_energy_with_spin_orbit_eV_per_atom": -0.755, "band_gap_with_spin_orbit_eV": 0.0, "states_at_fermi_level_with_spin_orbit_per_eV_per_atom": 0.49, "dimensions_of_bonding": 3, "is_polar": false, "nearest_neighbours_Å": {"Hf–Ir": 2.62, "Hf–Se": 2.84}, "neighbours": {"Hf1": "4 Se at 2.88 Å, 8 Hf (2 at 3.07, 4 at 3.24 and 2 at 3.56 Å) and 1 Ir at 3.09 Å", "Hf2": "2 Ir at 2.62 Å, 2 Se at 2.84 Å and 10 Hf at 3.07 to 3.56 Å", "Ir": "9 Hf (6 at 2.62 and 3 at 3.09 Å)", "Se": "9 Hf (3 at 2.84 and 6 at 2.88 Å)"}, "shortest_distances_of_other_pairs_Å": {"Ir–Ir": 3.56}, "lowest_mixture_of_other_formulas": [{"formula": "Hf2Se", "space_group": "P6_3/mmc", "share_of_atoms": 0.667, "formation_energy_eV_per_atom": -0.932, "structure_is_from": "the Materials Project"}, {"formula": "Hf2Ir", "space_group": "Pnma", "share_of_atoms": 0.333, "formation_energy_eV_per_atom": -0.812, "structure_is_from": "OQMD"}], "energy_above_that_mixture_meV_per_atom": 140}, "structure": {"cell": {"a": 7.516, "c": 3.559}, "sites": [["Hf", "3f", 0.4109, 0, 0], ["Hf", "3g", 0.7434, 0, 0.5], ["Ir", "1a", 0, 0, 0], ["Se", "2d", "1/3", "2/3", 0.5]], "relaxed_in": "r²SCAN", "before_relaxation": {"source": "a guess, made by putting other elements into a known structure and scaling its cell", "space_group": "P-62m", "cell": {"a": 7.562, "c": 3.533}, "sites": [["Hf", "3f", 0.4048, 0, 0], ["Hf", "3g", 0.7626, 0, 0.5], ["Ir", "1a", 0, 0, 0], ["Se", "2d", "1/3", "2/3", 0.5]]}}, "notes_on_the_results": {"notes": ["Through its 4 Se, Hf1 shares edges with 8 Hf, and corners with 16 Hf (Hf–Se–Hf 69 to 142°). Through its 2 Se, Hf2 shares edges with 2 Hf, and corners with 12 Hf (Hf–Se–Hf 69 to 142°). That count leaves out Ir.", "No lower state came from starting with parallel or opposed spins."]}, "run_times": {"relaxation_and_ground_state": ["The learned potential PET-MAD, first guess at the structure, which DFT may not use (9 atoms): 12 s on 4 vCPUs (Intel Xeon).", "r²SCAN single point, 10 runs (9 atoms): from 20 s (250 k-points, light settings) to 73 s (250 k-points, spin-polarised, light settings) on 4 vCPUs (Intel Xeon), summing to 7.6 min.", "r²SCAN single point, 2 runs (18 atoms, spin-polarised, light settings): 30 s (180 k-points) and 36 s (5×5×5 k-mesh) on 16 vCPUs.", "r²SCAN relaxation (9 atoms, 275 k-points, 6 steps): 50 s on 4 vCPUs (Intel Xeon).", "r²SCAN single point with band energies (9 atoms, 297 k-points, bands at 132 k-points): 12 s on 16 vCPUs (AMD EPYC).", "r²SCAN single point with density of states (9 atoms, 128 k-points, 1,024-point k-mesh for the density of states): 36 s on 4 vCPUs (Intel Xeon).", "r²SCAN+SOC single point with density of states (9 atoms, 128 k-points, 1,024-point k-mesh for the density of states): 33 s on 16 vCPUs (AMD EPYC).", "Together these used 67 vCPU-minutes."]}}